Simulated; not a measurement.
{"formula": "Cu2HgGeSe2S2", "space_group": "Fmm2", "property": "effective masses", "method": {"name": "r²SCAN without spin–orbit coupling or phonons, as the bare bands' conductivity masses, averaged over each edge's carriers at 300 K", "program": "The DFT code and BoltzTraP2 26.3.1"}, "notes": ["A carrier's mass is the harmonic mean over directions.", "The distance to the next band is the least at one k-point, among the states within 0.1 eV of the edge.", "A density-of-states mass gives the effective density of states at 300 K, and can lie under the conductivity mass where a band isn't parabolic.", "Spin–orbit coupling on its heavy atoms can change the masses markedly.", "The remaining notes are on the crystal's structure and ground state.", "r²SCAN puts Cu's and Ag's filled d levels too high, so such a compound's gap is typically 0.6 to 1.1 eV too narrow, and can close."], "caution": "Some of these results are doubtful; see the notes after them.", "structure": {"cell": {"a": 7.966, "b": 8.006, "c": 10.794}, "sites": [["Cu", "8b", 0.25, 0.25, 0], ["Hg", "4a", 0, 0, 0.2334], ["Ge", "4a", 0, 0, 0.7306], ["Se", "8c", 0, 0.2288, 0.8725], ["S", "8d", 0.2246, 0, 0.6008]], "relaxed_in": "r²SCAN", "starting_structure": "a calculated one from the Open Quantum Materials Database"}, "values": {"electron_mass_mₑ": 0.1, "electron_masses_by_direction_mₑ": {"along c": 0.09, "along b": 0.095, "along a": 0.12}, "electron_density_of_states_mass_mₑ": 0.087, "effective_density_of_conduction_states_at_300_K_per_cm3": 6.5e+17, "conduction_bottom_at": "Γ", "distance_to_the_next_conduction_band_eV": 1.97, "hole_mass_mₑ": 0.95, "hole_masses_by_direction_mₑ": {"along a": 0.81, "along c": 0.98, "along b": 1.1}, "hole_density_of_states_mass_mₑ": 2.0, "effective_density_of_valence_states_at_300_K_per_cm3": 7.2e+19, "valence_top_at": "Γ", "distance_to_the_next_valence_band_eV": 0.0}, "ground_state": {"method": "r²SCAN", "program": "dft", "energy_above_hull_meV_per_atom": 23, "magnetic_order": "none"}, "notes_on_the_results": {"notes": ["The gap of these bands, 0.22 eV, is well under HSE06's with spin–orbit coupling, 0.80, so a light band's mass is probably too light."], "on_the_method": {"known_error": "These bands' gap is far from HSE06's, which our tests don't cover, and a light band's mass can then be off by a factor of two or more."}}, "run_times": {"this_property": ["r²SCAN single point with band energies, 2 runs (8 atoms, 128 k-points): 12 s (bands at 1 k-point) and 22 s (bands at 62 k-points) on 4 vCPUs (AMD EPYC).", "r²SCAN single point with band energies, 5 runs (8 atoms, 128 k-points): from 11 s (bands at 257 k-points) to 21 s (bands at 276 k-points) on 16 vCPUs (AMD EPYC), summing to 81 s.", "BoltzTraP2, band interpolation and Boltzmann transport (8 atoms, 4 bands, 813 irreducible k-points): 28 s on 4 vCPUs (AMD EPYC).", "Together these used 26 vCPU-minutes."]}}